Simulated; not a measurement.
{"formula": "Ni2TiGa", "space_group": "Fm-3m", "property": "surface energy and work function", "of": {"face": "(1 1 0)", "termination": "Ni2TiGa, with Ni2TiGa at 2.06 Å beneath it as cut"}, "method": {"name": "r²SCAN on a slab", "program": "dft", "known_error": "In our r²SCAN tests, work functions were 0.2 eV too low on average and up to 0.7 (37 faces of 16 crystals), and five elements' mean surface energies within 21% of measurement; compounds' are untested."}, "notes": ["The slab has no spin, so any moment that Ni would take up at the face is left out.", "The surface stress is rough: in our test on one face of a metal, it went from 0.8 to 1.9 N/m with the mesh and the thickness.", "The cut breaks 16.6 Ni–Ga (2.53 Å), 16.6 Ni–Ni (2.92 Å), 16.6 Ni–Ti (2.53 Å) and 16.6 Ti–Ga (2.92 Å) bonds per nm², for the two new faces together.", "The slab is bare and stoichiometric. A learned potential (PET-OMat) chose its cut and starting positions, from which r²SCAN relaxed it. A reconstruction may have been missed, and no other thickness was tried."], "structure": {"cell": {"a": 5.833}, "sites": [["Ni", "8c", 0.25, 0.25, 0.25], ["Ti", "4a", 0, 0, 0], ["Ga", "4b", 0.5, 0.5, 0.5]], "relaxed_in": "r²SCAN", "starting_structure": "a measured one from the Crystallography Open Database", "slab": {"atoms": 28, "thickness_A": 14.4, "surface_cell": {"a": 4.12, "b": 5.83, "gamma": 90.0}}}, "values": {"surface_energy_J_per_m2": 1.86, "work_function_eV": 4.35, "tensile_surface_stress_averaged_over_directions_N_per_m": 3.1, "outer_atoms_move_out_from_slab_middle_A": {"Ni": -0.13, "Ti": 0.04, "Ga": 0.03}}, "ground_state": {"method": "r²SCAN", "program": "dft", "energy_above_hull_meV_per_atom": 0, "magnetic_order": "none"}, "run_times": {"this_property": ["The learned potential PET-OMat, first guess at the structure, which DFT may not use (4 atoms): 7 s on 4 vCPUs (Intel Xeon).", "The learned potential PET-OMat, screening and relaxations of candidate slabs, 3 runs (at most 112 atoms): from 31 s (1 face) to 78 s (7 faces) on 16 vCPUs (AMD EPYC), summing to 2.4 min.", "r²SCAN relaxation in a fixed cell, 6 runs (cell with vacuum): from 19 s (20 atoms, 81 k-points, 4 steps) to 1.8 min (40 atoms, 54 k-points, 5 steps) on 16 vCPUs, summing to 4.6 min.", "r²SCAN single point, 4 runs: from 27 s (4 atoms, 3,920 k-points) to 2.6 min (28 atoms, 140 k-points, cell with vacuum) on 4 vCPUs, summing to 4.9 min.", "r²SCAN single point, 7 runs: from 21 s (20 atoms, 196 k-points, cell with vacuum) to 3.2 min (40 atoms, 112 k-points, cell with vacuum) on 16 vCPUs (AMD EPYC), summing to 7.4 min.", "Together these used 4.2 vCPU-hours.", "These runs were for 6 cuts of its faces together."]}}